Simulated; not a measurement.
{"formula": "Pd3Se2", "space_group": "Cmcm", "property": "band gap", "method": {"name": "HSE06, without phonons or spin–orbit coupling", "program": "dft", "known_error": "In our tests HSE06 closed several narrow gaps, of up to 0.3 eV, and an optical one of 0.75 eV. A zero can also be false where the real crystal has a lower symmetry."}, "notes": ["The calculation keeps the crystal's symmetry, so it could miss a gap that needs orbitals or charges to order, or atoms to pair."], "caution": "The crystal's structure or ground state is in some doubt; see the notes after the results.", "values": {"band_gap_eV": 0.0}, "structure": {"cell": {"a": 3.591, "b": 12.294, "c": 7.805}, "sites": [["Pd", "4c", 0, 0.4641, 0.25], ["Pd", "8f", 0, 0.3363, 0.5696], ["Se", "4a", 0, 0, 0], ["Se", "4c", 0, 0.2606, 0.25]], "relaxed_in": "r²SCAN", "starting_structure": "a calculated one from the Alexandria database"}, "ground_state": {"method": "r²SCAN", "program": "dft", "energy_above_hull_meV_per_atom": 76, "band_gap_eV": 0.0, "magnetic_order": "none"}, "notes_on_the_results": {"notes": ["The remaining notes are on the crystal's structure and ground state.", "Another structure of this formula, one built by analogy with a form of Ni₃Se₂, in space group R32, lies 59 meV per atom below the crystal."]}, "run_times": {"this_property": ["HSE06 single point with band energies (10 atoms, 96 k-points, bands at 7 k-points): 37 s on 16 vCPUs (AMD EPYC).", "HSE06 single point (10 atoms, 96 k-points): 25 s on 16 vCPUs (AMD EPYC).", "Together these used 17 vCPU-minutes."]}}